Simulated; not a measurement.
{"formula": "Y6Fe2Ga", "space_group": "Immm", "property": "Bader charges", "method": {"name": "r²SCAN, with Bader's analysis of the density", "program": "our DFT code", "known_error": "In our tests on over 100 crystals, our DFT code's and VASP's mean charges of an element differed by 0.01 e in the median, and by about 0.3 e at most, in perchlorates, where our DFT code's match a calculation with all the electrons."}, "notes": ["Sites are numbered by element in the order of the structure's list, and are given only where an element's atoms differ by 0.05 e or more.", "A Bader charge is not an oxidation state: in a salt it's usually smaller, and in an alloy it also counts how the atoms share the space.", "Our own script averages the atoms' charges, and gives any maximum of the density on a bond between two like atoms of a non-metal or metalloid to those atoms.", "Electrons between the atoms, as in an electride, count as an atom's unless the density has a maximum there.", "The remaining notes are on the crystal's structure and ground state.", "r²SCAN puts the magnetic metals Cr, Fe and Co too low in energy beside many of their compounds, so one that has been made can seem unstable, most of all where that element is among its competing phases.", "r²SCAN can give a metal moments that are too large, or that the real one lacks, and can choose the wrong order."], "values": {"mean_charges_e": {"Y": 1.04, "Fe": -1.94, "Ga": -2.39}, "charges_of_unlike_sites_e": {"Y1": 0.82, "Y2": 1.13, "Y3": 1.19, "Fe1": -1.86, "Fe2": -2.02, "Ga1": -2.43, "Ga2": -2.35}, "mean_basin_volumes_Å3": {"Y": 22.0, "Fe": 28.5, "Ga": 40.5}}, "structure": {"cell": {"a": 9.533, "b": 9.635, "c": 9.996}, "sites": [["Y", "8l", 0, 0.2993, 0.2362], ["Y", "8m", 0.2031, 0, 0.1819], ["Y", "8n", 0.2762, 0.3179, 0], ["Fe", "4g", 0, 0.12, 0], ["Fe", "4i", 0, 0, 0.3906], ["Ga", "2b", 0, 0.5, 0.5], ["Ga", "2d", 0.5, 0, 0.5]], "relaxed_in": "r²SCAN", "starting_structure": "a calculated one from the Alexandria database"}, "ground_state": {"method": "r²SCAN", "program": "our DFT code", "energy_above_hull_meV_per_atom": 67, "magnetic_order": "antiferromagnetic"}, "run_times": {"this_property": ["Our DFT code, r²SCAN single point with Bader charges (36 atoms, 96 k-points, spin-polarised): 5.3 min on 16 vCPUs (AMD EPYC)."]}}